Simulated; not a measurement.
{"formula": "Y2MnNi3Ga4", "space_group": "P-4m2", "property": "magnetic ground state among collinear orders", "method": {"name": "r²SCAN", "program": "dft", "known_error": "On metals of V to Ni other than oxides and halides in our tests, it told rightly whether a magnet has a net moment or is an antiferromagnet in 82 of 96, made strong magnets' net moments 14% too large on average, and gave moments to 13 of 22 that have no magnetic order. Its competing phases and elements may have used any of our builds. Put on one zero, their energies agreed within 0.13 meV per atom in nine of ten, but about one magnetic run in fifty ended in another state."}, "notes": ["The moments are spins alone, and a site's is that within a sphere whose radius is about 0.4 of its atom's shortest bond.", "A label such as Ni2 counts that element's sites, in the structure's order.", "Plain r²SCAN's moments in the antiferromagnetic metals that we tested were about right where the measured ones are large, but 1 to 2 μB too high where those are about 2 μB or less. Plain r²SCAN also gives moments, small or large, to many metals that have no magnetic order."], "caution": "Some of these results are doubtful; see the notes after them.", "structure": {"cell": {"a": 3.996, "c": 10.364}, "sites": [["Y", "2g", 0, 0.5, 0.2609], ["Mn", "1a", 0, 0, 0], ["Ni", "1b", 0.5, 0.5, 0], ["Ni", "2g", 0, 0.5, 0.6287], ["Ga", "1c", 0.5, 0.5, 0.5], ["Ga", "1d", 0, 0, 0.5], ["Ga", "2g", 0, 0.5, 0.855]], "relaxed_in": "r²SCAN", "starting_structure": "a calculated one from the Alexandria database"}, "values": {"magnetic_order": "antiferromagnetic", "kind_of_order_is_decided_in_this_method": true, "net_moment_μB_per_formula_unit": 0.0, "site_moments_μB": {"Mn": [3.66, -3.66], "Ni2": [0.1, -0.1, 0.0], "Ga3": [0.05, -0.05, 0.0]}, "list_of_orders": [{"order": "the ground state's order (spins opposed in half of the Mn–Mn pairs at 4.01 Å and none at 10.30 Å)", "energy_meV_per_magnetic_atom": -47}, {"order": "spins opposed in half of the Mn–Mn pairs at 4.01 Å and all at 10.30 Å", "energy_meV_per_magnetic_atom": -31}, {"order": "parallel spins", "energy_meV_per_magnetic_atom": 0}, {"order": "spins opposed in none of the Mn–Mn pairs at 4.01 Å and all at 10.30 Å", "energy_meV_per_magnetic_atom": 1.5}, {"order": "spins opposed in all of the Mn–Mn pairs at 4.01 Å and all at 10.30 Å", "energy_meV_per_magnetic_atom": 92}]}, "ground_state": {"method": "r²SCAN", "program": "dft", "energy_above_hull_meV_per_atom": 64}, "notes_on_the_results": {"notes": ["By their coarse meshes of k-points, the list's energies can be several meV off.", "Spins are opposed in half of the Mn–Mn pairs at 4.00 Å and in all at 5.65 Å. The spins form alternating (100) layers, 4.0 Å apart.", "This is the lowest state found from six collinear starts. The list's distances and energies, per Mn, are from rougher runs with fewer k-points, on the structure relaxed from parallel spins. With the two compared states relaxed and with the full k-points, this state lies 47 meV per Mn below parallel spins. The list leaves out further states, from +103 up."]}}